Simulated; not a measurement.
{"material": "amorphous SiO₂/largely crystalline HfO₂ with an oxide layer of 50% Dy and 50% P", "family": "dipole layers between amorphous silica and largely crystalline hafnia", "design": {"dopant": "Dy", "codopant": "P", "share": 50}, "added_cations_1e14_per_cm2": {"Dy": 3.63, "P": 3.63}, "method": "Learned potentials made this structure. NEP89 quenched the two films, and PET-MAD relaxed them, and then, with every mass set to 25 u, melted the middle of the stack at 5000 K, held it at 3200 K for 4.5 ps, cooled it to 1400 K in 9 ps and then to 100 K, and relaxed it. r²SCAN in our DFT code at 500 eV (PAW, Γ point, dipole correction) then relaxed it for up to 12 steps, towards 0.12 eV/Å. Atoms tagged 0 stayed where the potentials put them, and those tagged 2 moved as one body. The undoped stacks' and crystalline oxides' values were calculated beforehand in our DFT code, with the same PAW files. A threshold shift is the vacuum step of a blank, which is the same stack with a layer of HfO₂, less this stack's. The learned potential is poor for open 4f shells, so it melted Y in place of Dy, and only the DFT relaxation tells the two apart. There Dy is trivalent, with its 4f electrons held in the core, so their levels are left out of the gap. In trials with P alone, no chain of bonds joined the silica to the hafnia in 3 of 16 cells. The shift of such a cell is that of two separate faces with the oxide between them, and not of a bonded gate stack.", "check_against_measurements": "This method missed its check: for six elements, differences between mean shifts were 0.32 V off, where 0.25 was allowed and predicting no change gives 0.44. That supports a large change's direction, and not its size. The other quantities are unchecked. Measured with Dy alone, in other stacks: about −0.25 V from a 1 nm cap, of which an unknown share reached the interface (Van Elshocht et al., Journal of Vacuum Science and Technology B 27, 209, 2009). No measured shift was compared for P.", "limits": "There is no silicon channel, gate metal or fixed charge, and the layer was put at the interface by hand. The potentials have no explicit long-range electrostatics. PET-MAD's energies favour large dipoles more than r²SCAN's do, so it probably exaggerates differences between layers. The slab's free faces can set its gap. The melt's height is fixed by an assumed volume for each oxide, which the added thickness mostly repeats.", "note": "This is one small glass. Its step scatters from glass to glass by 0.6 to 1.2 V, depending on the layer, so only the mean of many is a prediction. A state's shares are as our DFT code divides it among the atoms, and another division would give other shares.", "caution": "Some of these results are doubtful; see the notes after them.", "zero_of_the_shifts": "The blank only adds HfO₂ to HfO₂, which should shift nothing, yet its vacuum step lies 0.26 ± 0.05 V from that of the stack with no layer, for an unknown cause. So the zero of these shifts is unsure by about that much, and those from the blank were mostly more negative than the measured ones. This layer's mean shift is negative from the blank and positive from the stack with no layer, so the calculation doesn't show which way it moves a threshold.", "threshold_shift_of_all_cells_V": {"mean": -0.204, "standard_error": 0.08, "cells": 128, "mean_from_the_stack_with_no_layer": 0.061}, "r2SCAN": {"vacuum_step_hafnia_less_silica_eV": -1.179, "slab_gap_eV": 4.081, "highest_filled_state_shares": {"O": 0.95, "Si": 0.0, "Hf": 0.05, "Dy": 0.0, "P": 0.0}, "lowest_empty_state_shares": {"O": 0.42, "Si": 0.0, "Hf": 0.58, "Dy": 0.0, "P": 0.0}, "threshold_shift_V": -0.496, "largest_force_left_eV_per_angstrom": 0.059, "dopants": {"Dy": {"effective_coordination_number": 4.78, "oxygen_bond_angstrom": 2.259, "share_of_its_oxygens_on_Si": 0.32, "share_of_its_oxygens_on_Hf": 0.63}, "P": {"effective_coordination_number": 3.94, "oxygen_bond_angstrom": 1.537, "share_of_its_oxygens_on_Si": 0.12, "share_of_its_oxygens_on_Hf": 0.62}}, "Si_O_Si_bridges": 43, "oxygens_on_one_Si": 10, "O_O_bonds": 0}, "structure_from_the_learned_potentials": {"cell_angstrom": [10.5, 10.5, 30.0], "elements": "O O O Si O O O Si Si Si O O O O Si O O O O O O O O O O Si Si O O O Si Si O Si O O Si O O O Si Si Si O Si O O Si O O O O O O O O Si O Si O O Si Si O Si O Si Si O Si O O O Hf O O Hf O O Hf O O O Hf O O Hf Hf Hf O O Hf Hf O O O Hf Hf O O O O O O O Hf O Hf Hf Hf O O O O O O O Hf O O Hf O O Hf O Hf O O O Hf Hf O Hf O O O O O O O O Hf Hf O O O Dy O P O P O O O O O O O Dy O O P O O P Dy O Dy", "tags": "100111011010110110000010100110101110001000001010011100100010110000110111221221111112122221112211212222122111121212221111221121111111212112222121111111111111111111111111", "positions_angstrom": [[8.345, 3.413, 16.613], [8.244, 7.063, 5.208], [1.873, 1.411, 7.027], [3.404, 5.458, 10.994], [4.813, 5.999, 10.359], [2.232, 6.251, 10.239], [1.326, 9.439, 7.296], [6.195, 5.153, 10.433], [9.995, 2.686, 9.699], [7.905, 9.722, 8.503], [6.47, 1.309, 16.824], [9.821, 8.393, 6.486], [6.659, 5.312, 12.011], [6.449, 4.871, 17.101], [4.308, 3.884, 6.416], [2.784, 0.655, 11.587], [3.322, 3.892, 10.514], [9.495, 9.501, 8.833], [7.973, 9.884, 5.292], [5.726, 4.216, 5.693], [7.394, 2.097, 5.56], [3.8, 10.243, 7.521], [0.273, 0.795, 12.296], [7.485, 3.846, 7.609], [7.312, 5.74, 9.431], [7.238, 3.66, 5.996], [0.405, 1.994, 6.776], [0.97, 2.444, 10.384], [5.808, 3.589, 10.094], [1.698, 5.361, 7.763], [6.021, 9.307, 10.991], [2.68, 9.256, 8.144], [3.362, 5.593, 12.596], [2.91, 9.554, 11.155], [8.986, 2.038, 10.866], [7.784, 0.582, 7.622], [1.443, 4.853, 6.232], [3.001, 4.612, 5.722], [5.822, 1.273, 14.24], [8.394, 4.509, 5.218], [8.338, 4.94, 8.467], [3.43, 1.327, 7.416], [1.965, 6.646, 8.702], [0.536, 7.417, 8.759], [6.947, 6.837, 12.681], [4.382, 4.26, 8.02], [9.407, 4.19, 9.47], [0.031, 8.687, 7.888], [7.431, 8.528, 7.464], [2.213, 9.567, 9.677], [4.448, 9.197, 10.739], [6.193, 0.009, 12.042], [0.649, 3.451, 6.139], [0.347, 5.81, 5.429], [6.896, 9.748, 9.722], [4.195, 2.248, 6.329], [9.213, 5.822, 5.744], [9.158, 5.789, 7.371], [5.279, 1.126, 15.774], [9.852, 1.128, 5.896], [5.703, 6.834, 13.799], [1.536, 1.654, 11.704], [8.248, 0.815, 6.068], [3.086, 7.684, 8.083], [8.273, 8.459, 6.049], [10.147, 2.132, 8.171], [6.812, 0.216, 13.499], [4.339, 3.349, 9.367], [3.798, 1.894, 8.888], [9.398, 1.651, 12.411], [2.344, 8.555, 12.275], [6.607, 7.905, 11.523], [9.19, 1.084, 22.517], [5.267, 9.92, 23.217], [4.911, 10.049, 16.171], [3.993, 2.778, 24.415], [5.466, 6.241, 22.905], [3.007, 1.588, 18.8], [9.582, 7.923, 21.985], [4.019, 4.52, 20.296], [2.536, 4.023, 16.924], [0.694, 2.515, 18.219], [1.903, 6.397, 16.785], [2.886, 7.803, 24.161], [10.071, 5.769, 20.423], [1.098, 4.454, 22.722], [5.36, 2.708, 22.875], [7.82, 1.041, 24.053], [0.429, 6.45, 22.705], [6.232, 7.673, 16.704], [6.13, 4.568, 19.589], [5.125, 8.227, 15.212], [2.646, 4.457, 24.024], [3.447, 9.758, 24.61], [8.989, 4.001, 22.213], [7.286, 6.729, 21.928], [0.028, 2.652, 22.982], [1.1, 0.696, 19.348], [6.066, 8.189, 23.706], [6.915, 6.028, 24.402], [3.853, 4.361, 22.379], [6.381, 4.426, 22.498], [2.136, 4.457, 19.872], [8.78, 9.562, 24.015], [1.192, 8.398, 23.252], [0.285, 3.753, 19.718], [4.823, 2.713, 20.793], [1.612, 8.513, 16.772], [7.941, 5.2, 20.623], [8.041, 7.662, 23.576], [3.987, 2.056, 15.88], [9.189, 2.711, 24.534], [2.601, 10.115, 20.322], [1.515, 2.787, 24.587], [1.617, 6.212, 24.466], [1.17, 0.795, 23.046], [4.979, 9.588, 21.12], [6.206, 9.808, 17.915], [0.083, 9.681, 20.464], [7.723, 6.593, 19.208], [10.278, 9.891, 22.453], [3.92, 7.831, 22.503], [8.208, 9.652, 16.699], [2.18, 2.034, 16.858], [6.204, 0.098, 24.792], [5.942, 6.459, 18.489], [7.887, 9.354, 19.053], [5.854, 0.798, 19.14], [4.953, 8.407, 18.766], [3.554, 8.229, 20.416], [4.25, 0.849, 20.326], [1.93, 8.088, 18.785], [7.952, 4.354, 23.9], [4.718, 6.423, 20.561], [6.484, 0.98, 22.488], [1.736, 7.16, 21.107], [1.02, 2.522, 15.154], [6.714, 2.793, 24.383], [9.345, 6.087, 23.912], [3.87, 0.982, 22.539], [4.071, 6.069, 24.424], [0.255, 7.688, 19.909], [2.746, 1.177, 24.185], [0.592, 2.134, 20.821], [0.956, 4.851, 14.035], [1.644, 0.012, 17.166], [8.691, 7.86, 15.286], [8.493, 5.86, 15.972], [7.619, 4.619, 16.059], [0.376, 8.095, 15.21], [9.001, 9.627, 18.031], [3.959, 5.624, 18.131], [3.944, 5.649, 15.599], [8.293, 0.856, 13.268], [6.755, 9.3, 14.314], [3.103, 8.25, 15.298], [8.709, 3.626, 19.521], [10.016, 8.426, 17.924], [7.042, 2.863, 18.337], [8.362, 7.08, 13.319], [6.904, 4.306, 14.726], [0.798, 3.364, 13.904], [9.881, 3.007, 13.267], [1.86, 2.826, 12.835], [3.064, 5.424, 16.88], [1.85, 7.071, 13.79], [9.721, 0.417, 18.334], [4.974, 4.694, 13.954]]}, "structure_after_r2SCAN": {"cell_angstrom": [10.5, 10.5, 30.0], "elements": "O O O Si O O O Si Si Si O O O O Si O O O O O O O O O O Si Si O O O Si Si O Si O O Si O O O Si Si Si O Si O O Si O O O O O O O O Si O Si O O Si Si O Si O Si Si O Si O O O Hf O O Hf O O Hf O O O Hf O O Hf Hf Hf O O Hf Hf O O O Hf Hf O O O O O O O Hf O Hf Hf Hf O O O O O O O Hf O O Hf O O Hf O Hf O O O Hf Hf O Hf O O O O O O O O Hf Hf O O O Dy O P O P O O O O O O O Dy O O P O O P Dy O Dy", "tags": "100111011010110110000010100110101110001000001010011100100010110000110111221221111112122221112211212222122111121212221111221121111111212112222121111111111111111111111111", "positions_angstrom": [[8.403, 3.82, 16.545], [8.244, 7.063, 5.208], [1.873, 1.411, 7.027], [3.449, 5.498, 11.002], [4.832, 6.044, 10.316], [2.251, 6.258, 10.24], [1.326, 9.439, 7.296], [6.213, 5.209, 10.428], [10.031, 2.734, 9.668], [7.905, 9.722, 8.503], [6.418, 1.827, 16.662], [9.821, 8.393, 6.486], [6.708, 5.456, 11.98], [6.481, 5.305, 16.904], [4.308, 3.884, 6.416], [2.859, 0.811, 11.54], [3.363, 3.925, 10.522], [9.495, 9.501, 8.833], [7.973, 9.884, 5.292], [5.726, 4.216, 5.693], [7.394, 2.097, 5.56], [3.8, 10.243, 7.521], [0.392, 0.97, 12.305], [7.485, 3.846, 7.609], [7.327, 5.771, 9.406], [7.238, 3.66, 5.996], [0.405, 1.994, 6.776], [1.02, 2.555, 10.324], [5.836, 3.634, 10.094], [1.698, 5.361, 7.763], [6.056, 9.425, 10.969], [2.68, 9.256, 8.144], [3.478, 5.682, 12.599], [2.931, 9.697, 11.145], [9.044, 2.062, 10.815], [7.784, 0.582, 7.622], [1.443, 4.853, 6.232], [3.001, 4.612, 5.722], [5.986, 1.572, 14.038], [8.394, 4.509, 5.218], [8.338, 4.94, 8.467], [3.43, 1.327, 7.416], [1.965, 6.646, 8.702], [0.536, 7.417, 8.759], [7.027, 6.986, 12.62], [4.382, 4.26, 8.02], [9.432, 4.227, 9.453], [0.031, 8.687, 7.888], [7.431, 8.528, 7.464], [2.252, 9.638, 9.666], [4.473, 9.29, 10.844], [6.327, 0.196, 11.914], [0.649, 3.451, 6.139], [0.347, 5.81, 5.429], [6.824, 9.826, 9.633], [4.195, 2.248, 6.329], [9.213, 5.822, 5.744], [9.158, 5.789, 7.371], [5.341, 1.507, 15.526], [9.852, 1.128, 5.896], [5.777, 7.089, 13.712], [1.627, 1.828, 11.658], [8.248, 0.815, 6.068], [3.086, 7.684, 8.083], [8.273, 8.459, 6.049], [10.147, 2.132, 8.171], [6.92, 0.429, 13.373], [4.363, 3.355, 9.374], [3.798, 1.894, 8.888], [9.499, 1.793, 12.363], [2.304, 8.721, 12.239], [6.702, 8.037, 11.438], [9.229, 1.67, 22.292], [5.306, 10.507, 22.992], [5.028, 10.435, 15.957], [4.032, 3.364, 24.19], [5.505, 6.827, 22.68], [3.145, 2.164, 18.542], [9.628, 8.519, 21.747], [4.084, 5.092, 20.095], [2.956, 4.523, 16.478], [0.849, 3.128, 17.961], [1.945, 6.817, 16.532], [2.925, 8.39, 23.936], [10.147, 6.35, 20.218], [1.137, 5.04, 22.497], [5.399, 3.294, 22.65], [7.859, 1.627, 23.828], [0.468, 7.036, 22.48], [6.399, 8.123, 16.541], [6.215, 5.142, 19.407], [5.152, 8.507, 15.088], [2.685, 5.043, 23.799], [3.486, 10.345, 24.385], [9.041, 4.589, 22.002], [7.343, 7.302, 21.705], [0.067, 3.238, 22.757], [1.177, 1.274, 19.111], [6.104, 8.776, 23.482], [6.954, 6.615, 24.177], [3.891, 4.947, 22.154], [6.419, 5.013, 22.273], [2.218, 5.032, 19.61], [8.819, 10.148, 23.79], [1.231, 8.985, 23.027], [0.364, 4.336, 19.46], [4.906, 3.282, 20.556], [1.658, 9.058, 16.564], [8.026, 5.773, 20.415], [8.08, 8.249, 23.351], [4.044, 2.445, 15.472], [9.228, 3.297, 24.309], [2.685, 10.673, 20.023], [1.554, 3.373, 24.362], [1.655, 6.799, 24.241], [1.209, 1.381, 22.821], [5.021, 10.147, 20.9], [6.293, 10.333, 17.714], [0.177, 10.283, 20.244], [7.823, 7.161, 18.988], [10.316, 10.477, 22.228], [3.959, 8.417, 22.278], [8.278, 10.206, 16.479], [2.319, 2.547, 16.635], [6.243, 0.684, 24.568], [6.043, 6.985, 18.294], [7.998, 9.94, 18.846], [5.968, 1.303, 18.987], [5.04, 8.929, 18.547], [3.619, 8.782, 20.187], [4.334, 1.41, 20.107], [1.998, 8.587, 18.536], [7.991, 4.941, 23.675], [4.786, 6.988, 20.375], [6.522, 1.566, 22.263], [1.784, 7.766, 20.887], [1.039, 2.946, 15.043], [6.753, 3.38, 24.158], [9.384, 6.673, 23.687], [3.909, 1.568, 22.314], [4.11, 6.655, 24.199], [0.304, 8.277, 19.694], [2.784, 1.764, 23.96], [0.656, 2.727, 20.566], [0.946, 5.161, 13.774], [1.743, 0.556, 16.978], [8.694, 8.25, 15.158], [8.613, 6.26, 15.931], [7.724, 5.028, 15.943], [0.396, 8.498, 15.067], [9.083, 10.215, 17.798], [4.01, 6.201, 17.98], [4.152, 6.434, 15.494], [8.438, 0.983, 13.242], [6.816, 9.53, 14.19], [3.12, 8.772, 15.158], [8.783, 4.188, 19.333], [10.096, 9.013, 17.718], [7.075, 3.349, 18.244], [8.435, 7.271, 13.264], [7.08, 4.709, 14.583], [0.828, 3.668, 13.724], [9.934, 3.229, 13.103], [1.916, 3.054, 12.737], [3.206, 5.992, 16.686], [1.835, 7.346, 13.803], [9.808, 1.007, 18.079], [5.022, 4.973, 14.072]]}, "notes_on_the_results": {"known_limit": "Where our DFT code holds a lanthanide's 4f shell in the core, it uses pslibrary's PAW files with an added f projector. That projector was set by agreement with VASP, so a repeat in VASP isn't wholly independent. "}, "run_times": ["melt and quench of 2 cells with the learned potential PET-MAD, 64 runs (168 atoms): 2,572 to 6,268 s each on 4 vCPUs (AMD EPYC, Intel Xeon).", "r²SCAN relaxation in our DFT code, 128 runs (168 atoms): 143 to 1,090 s each on 16 vCPUs (AMD EPYC, Intel Xeon).", "HSE06 single point in our DFT code, 4 runs (168 atoms): 658 to 1,428 s each on 16 vCPUs (AMD EPYC, Intel Xeon)."]}